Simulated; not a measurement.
{"formula": "Th2Se5", "space_group": "Pbcn", "property": "relaxed structure and formation energy", "method": {"name": "r²SCAN", "program": "our DFT code", "known_error": "On compounds other than oxides and halides in our tests, it missed measured formation enthalpies by 0.06 eV per atom and volumes by 1.6% on average. Its competing phases and elements may have used any of our builds. Put on one zero, their energies agreed within 0.13 meV per atom in nine of ten, but about one magnetic run in fifty ended in another state."}, "notes": ["The values with spin–orbit coupling rest on a further run, with no atom moved. All the others leave it out. In our tests on ThN and ThTe, the coupling raised the formation energy by 0.01 eV per atom in our DFT code, but by 0.06 and 0.03 in VASP.", "The hull is built from a list of measured and predicted phases of these elements, in the same method. Most of those were relaxed by a learned potential and then loosely by DFT, which in a few left the potential's cell as it was.", "In our tests the cohesive energies of Th to Cm missed by up to 1 eV per atom.", "A label such as Se1 counts that element's sites, in the structure's order.", "The formation energy is relative to fcc Th and trigonal Se.", "Thorium has no stable isotope, so this crystal is radioactive."], "values": {"formation_energy_eV_per_atom": -1.776, "energy_above_hull_meV_per_atom": 0, "cohesive_energy_eV_per_atom": 5.28, "band_gap_eV": 1.04, "gap_is_direct": false, "least_direct_gap_eV": 1.07, "density_g_per_cm3": 8.24, "volume_Å3_per_atom": 24.72, "magnetic_order": "none", "formation_energy_with_spin_orbit_eV_per_atom": -1.771, "band_gap_with_spin_orbit_eV": 1.01, "least_direct_gap_with_spin_orbit_eV": 1.05, "dimensions_of_bonding": 3, "is_polar": false, "nearest_neighbours_Å": {"Se–Se": 2.49, "Th–Se": 3.02}, "neighbours": {"Th": "10 Se at 3.02 to 3.27 Å", "Se1": "4 Th at 3.05 Å", "Se2": "2 Se at 2.49 and 2.92 Å and 4 Th (1 at 3.06, 1 at 3.11 and 2 at 3.27 Å)", "Se3": "2 Se at 2.92 and 3.03 Å and 4 Th at 3.02 to 3.13 Å"}, "lowest_mixture_of_other_formulas": [{"formula": "ThSe3", "space_group": "P2_1/m", "share_of_atoms": 0.571, "formation_energy_eV_per_atom": -1.585, "structure_is_from": "the Materials Project"}, {"formula": "ThSe2", "space_group": "P4/n", "share_of_atoms": 0.429, "formation_energy_eV_per_atom": -2.032, "structure_is_by_analogy": true}], "energy_above_that_mixture_meV_per_atom": 0}, "measured": ["Measured at an unlisted temperature: a = 7.922 Å, b = 10.715 Å and c = 7.938 Å (Zeitschrift für Kristallographie 214, 341, 1999; COD 8103517). The relaxed volume is 2.7% larger. In the measured cell, the relaxed fractional coordinates put every atom within 0.21 Å of its measured place.", "Measured on Th2Se5 (tetragonal, P42/nmc): density 8.21 g/cm³ (directly measured, not X-ray).", "Measured on ThSe2.5 (alloy, tetragonal): density 8.21 g/cm³ (pycnometric).", "Measured on Th2Se5 (tetragonal, P42/nmc): density 8.34 g/cm³ (calculated from X-ray cell).", "Measured: volume 24.07 Å³/atom (diffraction)."], "structure": {"cell": {"a": 8.029, "b": 10.722, "c": 8.041}, "sites": [["Th", "8d", 0.262, 0.1471, -0.0129], ["Se", "4c", 0, 0.7496, 0.25], ["Se", "8d", 0.11, 0.1021, 0.3596], ["Se", "8d", 0.1325, 0.3927, 0.1162]], "relaxed_in": "r²SCAN", "before_relaxation": {"source": "a measured one from the Crystallography Open Database", "space_group": "Pbcn", "cell": {"a": 7.922, "b": 10.715, "c": 7.938}, "sites": [["Th", "8d", 0.245, 0.147, 0.007], ["Se", "4c", 0, 0.755, 0.25], ["Se", "8d", 0.1, 0.112, 0.372], ["Se", "8d", 0.14, 0.4, 0.129]]}}, "notes_on_the_results": {"notes": ["DFT reaches this structure both by itself and after a learned potential has taken the relaxation's first steps. No distortion of lower symmetry was looked for, except any that an order of spins or orbitals brings, so the crystal may be unstable against one.", "Through its 10 Se, Th shares faces with 4 Th, edges with 8 Th, and corners with 2 Th.", "The ThSe₂ in the mixture lies 10 meV per atom below a measured form, which is in space group Pnma (COD 9009201).", "Another structure of this formula, one built by analogy with a form of Np₂Se₅, in space group P4_2/nmc, lies 9 meV per atom above the crystal.", "The relaxed crystal is itself among the listed phases, one from the Materials Project, and the Materials Project or the COD lists a sample in its space group.", "No moments survive from a start with parallel spins.", "The band gap is indirect, from a point near k = (0.43, 0.49, 0.08) to a point near k = (0.43, 0, 0.08). At their nearest, the two edges' k-points lie 0.29 Å⁻¹ apart. The least direct gap lies at a point near k = (0.43, 0, 0.08). Here k is in the reciprocal axes of the conventional cell.", "At its size, the gap in r²SCAN is typically 20 to 40% too narrow, by our tests, and can be under half the real one."]}, "run_times": {"relaxation_and_ground_state": ["The learned potential PET-MAD, first guess at the structure, which DFT may not use (28 atoms): 11 s on 4 vCPUs (Intel Xeon).", "Our DFT code, r²SCAN single point, 3 runs (28 atoms): from 20 s (72 k-points) to 61 s (3×3×3 k-mesh, spin-polarised) on 16 vCPUs, summing to 1.8 min.", "Our DFT code, r²SCAN single point (28 atoms, 8 k-points): 12 s on 4 vCPUs (AMD EPYC).", "Our DFT code, r²SCAN relaxation, 2 runs (28 atoms): 25 s (3×3×3 k-mesh, 7 steps) and 36 s (72 k-points, 5 steps) on 16 vCPUs (AMD EPYC).", "Our DFT code, r²SCAN relaxation (28 atoms, 8 k-points, 6 steps): 28 s on 4 vCPUs (AMD EPYC).", "Our DFT code, r²SCAN single point with band energies, 6 runs (28 atoms, 3×3×3 k-mesh): from 17 s (bands at 35 k-points) to 63 s (bands at 60 k-points) on 16 vCPUs, summing to 3.4 min.", "Our DFT code, r²SCAN+SOC single point with band energies (28 atoms, 8 k-points, bands at 15 k-points): 50 s on 16 vCPUs (AMD EPYC).", "Together these used 1.9 vCPU-hours."]}}